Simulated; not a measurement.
{"formula": "Sc4AuAl12", "space_group": "Im-3m", "property": "Mössbauer parameters", "of": {"nucleus": "197Au"}, "method": {"name": "r²SCAN", "program": "dft", "known_error": "In our tests on ten salts, and no alloy, its splittings missed the measured ones by 0.4 mm/s on average, and by as much where they were small."}, "notes": ["The parameters are for atoms at rest. They are calculated with harder PAW data than usual. Velocities are for the γ ray of 77.3 keV.", "The line was fitted to shifts from −1.47 to +2.45 mm/s, so one outside that range may be further off.", "The values leave out spin–orbit coupling."], "structure": {"cell": {"a": 8.418}, "sites": [["Sc", "8c", 0.25, 0.25, 0.25], ["Au", "2a", 0, 0, 0], ["Al", "12d", 0.25, 0, 0.5], ["Al", "12e", 0.2987, 0, 0]], "relaxed_in": "r²SCAN", "starting_structure": "a calculated one from the Alexandria database"}, "values": {"sites": {"Au": {"isomer_shift_mm_per_s": null, "quadrupole_splitting_mm_per_s": 0}}}, "ground_state": {"method": "r²SCAN", "program": "dft", "energy_above_hull_meV_per_atom": 64, "magnetic_order": "none"}, "notes_on_the_results": {"notes": ["At Au the isomer shift comes out as +4.58 mm/s.", "By Löwdin's projections, Au's d orbitals hold 9.51 electrons. These counts move charge from anions to cations, so they compare only between sites with like neighbours, and to about 0.03 electron.", "The isomer shift is against a source in Pt, from the density at the nucleus by a straight line that is fitted to the measured shifts of 12 sites. It misses those by nearly a fifth of their range, so the shift isn't given as a value."]}, "run_times": {"this_property": ["r²SCAN single point with electric field gradients (17 atoms, 9×9×9 k-mesh, 800 eV cutoff): 21 s on 16 vCPUs (AMD EPYC).", "r²SCAN single point with electric field gradients (17 atoms, 7×7×7 k-mesh, 800 eV cutoff): 37 s on 4 vCPUs (AMD EPYC).", "r²SCAN single point (17 atoms, 7×7×7 k-mesh): 14 s on 4 vCPUs (AMD EPYC).", "Together these used 9.0 vCPU-minutes."]}}